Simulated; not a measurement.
{"material": "amorphous Si₆₅N₃₅ at 2.564 g/cm³", "nominal_atomic_percent": {"N": 35.0, "Si": 65.0}, "how_its_cells_were_made": "Learned potentials (NEPs) cooled 6 melts of about 99 atoms (starting temperature 3300 to 3500 K) at 5.8 to 24 K/ps, at the stated density. Of several coolings of each, the amorphous one of lowest energy was annealed by the learned potential PET-MAD. The amorphous ones were 6 from NEP89. VASP, in r²SCAN+rVV10 without spin, then relaxed each glass's atoms at 0 K. Springs hindered gas molecules from forming while it was hot. The density is an input. So fast a quench leaves far more dangling bonds than a real film has, and the composition may really crystallise or unmix.", "cell": "Number 3 of 6. One cell's values scatter about the glass's.", "atoms_in_the_cell": {"N": 36, "Si": 66}, "structure": {"method": "A learned potential's quench, last relaxed in r²SCAN+rVV10 by our DFT code.", "cubic_cell_side_angstrom": 11.516, "positions_angstrom": {"N": [[8.24, 3.45, 2.51], [7.44, 8.56, 7.34], [10.82, 0.39, 5.25], [9.97, 7.54, 6.01], [9.0, 8.41, 3.09], [8.4, 3.48, 5.38], [7.79, 5.85, 6.83], [6.6, 2.7, 10.39], [6.24, 10.71, 5.9], [8.6, 0.96, 3.69], [6.58, 8.26, 4.57], [6.09, 3.78, 7.71], [8.31, 1.0, 6.39], [8.02, 5.89, 3.87], [5.82, 4.65, 5.1], [10.65, 2.86, 3.94], [5.08, 9.68, 8.59], [5.28, 0.09, 10.82], [6.7, 7.36, 1.82], [3.76, 11.31, 1.75], [4.69, 4.63, 10.08], [4.88, 9.01, 0.39], [8.51, 2.8, 8.4], [10.75, 2.64, 6.75], [5.82, 1.87, 1.43], [0.04, 9.32, 4.39], [8.83, 9.95, 5.29], [5.5, 6.77, 8.35], [6.96, 8.13, 10.33], [6.3, 0.91, 8.27], [10.82, 11.21, 2.53], [7.32, 5.33, 9.64], [6.36, 4.66, 0.82], [9.24, 7.3, 8.92], [5.47, 1.85, 5.81], [1.71, 0.11, 3.81]], "Si": [[1.33, 5.23, 5.01], [8.99, 5.06, 2.64], [2.85, 7.21, 4.98], [4.82, 8.34, 4.24], [5.16, 3.52, 6.26], [3.14, 3.23, 2.84], [6.61, 0.73, 6.56], [6.23, 8.36, 8.66], [9.21, 6.1, 0.55], [11.41, 2.04, 5.26], [6.62, 8.62, 0.53], [2.49, 4.19, 0.78], [4.47, 1.3, 2.42], [10.83, 7.72, 0.68], [2.32, 10.61, 2.51], [8.92, 2.65, 3.87], [6.29, 4.39, 10.67], [2.1, 1.73, 4.45], [8.68, 7.31, 7.22], [9.2, 0.25, 2.19], [2.03, 8.0, 7.2], [0.1, 11.02, 4.04], [11.23, 4.39, 3.21], [2.49, 5.88, 8.1], [1.99, 10.82, 10.48], [0.62, 6.84, 2.38], [4.57, 10.35, 5.4], [5.4, 1.77, 11.25], [9.69, 2.62, 9.71], [10.03, 9.89, 11.44], [5.13, 4.5, 3.48], [0.39, 10.91, 1.16], [1.09, 8.94, 9.19], [4.33, 1.05, 4.77], [0.18, 5.41, 8.57], [9.0, 2.57, 6.77], [4.14, 10.57, 0.19], [9.92, 8.75, 4.64], [7.56, 7.48, 3.35], [7.55, 5.0, 5.3], [9.8, 0.9, 11.36], [0.61, 1.33, 11.51], [2.15, 6.5, 0.7], [10.4, 8.38, 9.68], [10.48, 4.52, 10.86], [3.6, 3.28, 10.46], [6.84, 2.51, 8.71], [8.08, 6.78, 10.19], [6.56, 3.39, 2.02], [4.2, 7.38, 0.12], [0.01, 2.97, 8.29], [5.12, 11.39, 9.07], [1.5, 8.57, 3.61], [4.27, 6.23, 9.53], [7.27, 9.35, 5.8], [2.88, 0.25, 8.51], [3.63, 9.8, 7.46], [2.34, 2.54, 8.44], [5.55, 6.04, 1.61], [0.78, 6.92, 10.34], [0.0, 6.73, 6.49], [6.62, 5.42, 8.05], [8.53, 9.58, 1.72], [9.11, 0.12, 5.17], [2.87, 4.04, 6.64], [0.33, 3.53, 0.97]]}}, "density": {"method": "It's an input.", "g_per_cm3": 2.56}, "pressure": {"method": "The static pressure at that density, in r²SCAN+rVV10 by our DFT code.", "known_error": "It was within 1.5 GPa of VASP's in 19 films. It depends on the quench, and isn't a prediction of a deposited film's stress.", "gpa": -2.7}, "thermal_conductivity": {"method": "Calculated by the harmonic theory of Allen and Feldman, in r²SCAN+rVV10 without spin, by our plane-wave PAW DFT code. That relaxed the cell's atoms again at its volume, to 0.003 eV/Å, and found its force constants by perturbation theory, at 500 eV and the k-point (¼, ¼, ¼). They were interpolated to 4×4×4 wavevectors. The long-ranged forces of the Born charges are left out in this cell, where the filled and empty levels at that k-point, which may be a defect's, lie within 0.5 eV, and the levels there are smeared by 0.05 eV. A mode's diffusivity sums its couplings to the others by the heat flux, and we gave that sum's delta function a Gaussian's standard deviation of 1.3 meV, which is four spacings of the lower half of the modes. The modes have Bose–Einstein statistics, and the structure is frozen at every temperature. Anharmonicity, the long free paths of sound waves, any electrons' heat and a film's interfaces are left out.", "known_error": "It failed its check, and can read far too low. For 17 films of silicon nitride, silicon and carbon at room temperature, it gave a median 0.7 of the measured value, and 0.4 to 1.0 for eight in ten. It told them apart no better than one constant does. Hydrogenated silicon came out at a third of the measured value, and a bulk diamond-like carbon at under a tenth. Three carbon films read 0.8 to 1.5 at room temperature, and 0.4 to 0.9 at 100 K.", "cautions": ["Some of these results are doubtful; see the notes after them."], "at_300_k_w_per_m_k": 0.848, "along_x_y_and_z_at_300_k_w_per_m_k": [0.739, 0.894, 0.912], "by_temperature_w_per_m_k": {"100 K": 0.405, "150 K": 0.591, "200 K": 0.713, "250 K": 0.794, "300 K": 0.848, "400 K": 0.914, "500 K": 0.95, "600 K": 0.972}, "notes_on_the_results": {"cautions": ["In this cell, halving or doubling the Gaussian changes the value at 100 K by 12%."]}}, "run_times": ["r²SCAN+rVV10 relaxation, perturbation theory and Allen–Feldman sums in our DFT code (102 atoms): 699 s on 16 vCPUs (AMD EPYC)."]}